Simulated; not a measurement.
{"formula": "Mg3PtBi", "space_group": "P2_1/m", "property": "relaxed structure and formation energy", "method": {"name": "r²SCAN", "program": "dft", "known_error": "On compounds other than oxides and halides in our tests, it missed measured formation enthalpies by 0.06 eV per atom and volumes by 1.6% on average. Its competing phases and elements may have used any of our builds. Put on one zero, their energies agreed within 0.13 meV per atom in nine of ten, but about one magnetic run in fifty ended in another state."}, "notes": ["The values with spin–orbit coupling rest on a further run, with no atom moved. All the others leave it out. In our tests on four compounds of Pb, formation energies lay 0.12 eV per atom below measured enthalpies on average without the coupling, and 0.03 below with it.", "The hull is built from a list of measured and predicted phases of these elements, in the same method. Most of those were relaxed by a learned potential and then loosely by DFT, which in a few left the potential's cell as it was.", "In our tests the cohesive energies of 22 transition metals missed by 0.4 eV per atom on average, and a compound carries its elements' errors in proportion.", "Without spin–orbit coupling, which lowers free atoms of Tl, Pb, Bi and Po, the cohesive energy is too high.", "The states at the Fermi level are averaged over about 0.1 eV.", "A label such as Mg1 counts that element's sites, in the structure's order.", "The formation energy is relative to hcp Mg, fcc Pt and rhombohedral Bi.", "Our list of phases has no other structure of this formula, so none was compared."], "caution": "Some of these results are doubtful; see the notes after them.", "values": {"formation_energy_eV_per_atom": -0.481, "energy_above_hull_meV_per_atom": 91, "cohesive_energy_eV_per_atom": 3.1, "band_gap_eV": 0.0, "states_at_fermi_level_per_eV_per_atom": 0.25, "unenhanced_sommerfeld_coefficient_mJ_per_K2_per_mol_of_atoms": 0.6, "density_g_per_cm3": 6.99, "volume_Å3_per_atom": 22.66, "magnetic_order": "none", "formation_energy_with_spin_orbit_eV_per_atom": -0.453, "band_gap_with_spin_orbit_eV": 0.0, "states_at_fermi_level_with_spin_orbit_per_eV_per_atom": 0.26, "dimensions_of_bonding": 3, "is_polar": false, "nearest_neighbours_Å": {"Mg–Pt": 2.54, "Mg–Bi": 2.95}, "neighbours": {"Mg1": "3 Pt (2 at 2.70 and 1 at 2.78 Å), 6 Mg at 3.09 to 3.59 Å and 3 Bi (2 at 3.15 and 1 at 3.60 Å)", "Mg2": "1 Pt at 2.54 Å, 3 Bi (2 at 2.95 and 1 at 3.09 Å) and 7 Mg at 3.27 to 3.46 Å", "Mg3": "3 Pt (1 at 2.73 and 2 at 2.76 Å), 3 Bi (1 at 3.07 and 2 at 3.30 Å) and 3 Mg (1 at 3.09 and 2 at 3.35 Å)", "Pt": "7 Mg at 2.54 to 2.78 Å and 2 Pt at 2.76 Å", "Bi": "9 Mg at 2.95 to 3.60 Å"}, "shortest_distances_of_other_pairs_Å": {"Pt–Bi": 3.66}, "lowest_mixture_of_other_formulas": [{"formula": "Mg3Bi2", "space_group": "Ia-3", "share_of_atoms": 0.5, "formation_energy_eV_per_atom": -0.324, "structure_is_from": "the Materials Project"}, {"formula": "Mg3Pt2", "space_group": "C2/c", "share_of_atoms": 0.5, "formation_energy_eV_per_atom": -0.82, "structure_is_from": "our own calculations"}], "energy_above_that_mixture_meV_per_atom": 91}, "structure": {"cell": {"a": 7.239, "b": 4.347, "c": 7.604, "beta": 108.77}, "sites": [["Mg", "2e", 0.0342, 0.25, 0.2358], ["Mg", "2e", 0.3125, 0.25, 0.9413], ["Mg", "2e", 0.6926, 0.25, 0.396], ["Pt", "2e", 0.075, 0.25, 0.6119], ["Bi", "2e", 0.6602, 0.25, 0.7886]], "relaxed_in": "r²SCAN", "before_relaxation": {"source": "a calculated one from the Alexandria database", "space_group": "P2_1/m", "cell": {"a": 6.404, "b": 4.502, "c": 8.519, "beta": 110.11}, "sites": [["Mg", "2e", 0.0648, 0.25, 0.2934], ["Mg", "2e", 0.2478, 0.25, 0.9515], ["Mg", "2e", 0.6822, 0.25, 0.4242], ["Pt", "2e", 0.1132, 0.25, 0.6257], ["Bi", "2e", 0.6302, 0.25, 0.7876]]}}, "notes_on_the_results": {"notes": ["DFT reaches this structure both by itself and after a learned potential has taken the relaxation's first steps. No distortion of lower symmetry was looked for, except any that an order of spins or orbitals brings, so the crystal may be unstable against one.", "The crystal's relaxation moved far from the starting structure.", "No moments survive from a start with parallel spins."]}, "run_times": {"relaxation_and_ground_state": ["The learned potential PET-MAD, first guess at the structure, which DFT may not use (10 atoms): 12 s on 4 vCPUs (AMD EPYC).", "r²SCAN single point, 3 runs (10 atoms): from 12 s (36 k-points, spin-polarised) to 13 s (144 k-points, light settings) on 4 vCPUs, summing to 38 s.", "r²SCAN single point, 2 runs (10 atoms): 8 s (144 k-points, spin-polarised, light settings) and 11 s (384 k-points) on 16 vCPUs (AMD EPYC).", "r²SCAN relaxation, 3 runs (10 atoms): from 9 s (72 k-points, 7 steps) to 31 s (384 k-points, 10 steps) on 16 vCPUs (AMD EPYC), summing to 54 s.", "r²SCAN single point with band energies (10 atoms, 200 k-points, bands at 297 k-points): 11 s on 16 vCPUs (AMD EPYC).", "r²SCAN single point with density of states (10 atoms, 80 k-points, 640-point k-mesh for the density of states): 7 s on 16 vCPUs (AMD EPYC).", "r²SCAN+SOC single point with density of states (10 atoms, 80 k-points, 640-point k-mesh for the density of states): 30 s on 16 vCPUs (AMD EPYC).", "Together these used 36 vCPU-minutes."]}}